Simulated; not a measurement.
{"formula": "Li3Tl3CdCl8", "space_group": "R-3m", "property": "spin–orbit splittings at the band edges", "method": {"name": "r²SCAN with spin–orbit coupling", "program": "dft", "known_error": "In our tests on 11 semiconductors with no atom heavier than tellurium, r²SCAN's split-off energies were typically 5% under the measured ones (in Carrier and Wei, arXiv:cond-mat/0403409), while its gaps are usually too narrow, and its spin splittings have had only one test against measurement (Sakano et al., arXiv:1205.3005)."}, "notes": ["The bands, and so the gap, were made self-consistent with spin–orbit coupling, with no atom moved.", "The crystal has an inversion, which with time reversal keeps every level twofold, so no band's spins are split.", "Coordinates of k are in the reciprocal axes of the conventional cell.", "The remaining notes are on the crystal's structure and ground state.", "Without spin–orbit coupling, the gap in r²SCAN+rVV10 of a halide of Tl or Pb is typically about 10% too narrow.", "With spin–orbit coupling a gap in r²SCAN+rVV10 is usually too narrow, so it needn't be nearer the real one than the gap without."], "values": {"r²SCAN_gap_without_the_coupling_eV": 2.46, "r²SCAN_gap_with_the_coupling_eV": 2.31, "valence_top_at": "zone-boundary point k = (0, 0, 1.5)", "conduction_bottom_at": "Γ", "valence_spin_splitting_meV": 0, "valence_spin_splitting_coefficient_α_eV_Å": 0, "conduction_spin_splitting_meV": 0, "conduction_spin_splitting_coefficient_α_eV_Å": 0}, "structure": {"cell": {"a": 7.584, "c": 22.002}, "sites": [["Li", "9d", 0.5, 0, 0.5], ["Tl", "9e", 0.5, 0, 0], ["Cd", "3b", 0, 0, 0.5], ["Cl", "6c", 0, 0, 0.2297], ["Cl", "18h", 0.1641, 0.8359, 0.102]], "relaxed_in": "r²SCAN+rVV10", "starting_structure": "a calculated one from the Alexandria database"}, "ground_state": {"method": "r²SCAN+rVV10", "program": "dft", "energy_above_hull_meV_per_atom": 52, "magnetic_order": "none"}, "notes_on_the_results": {"notes": ["Without the coupling, neither edge is a threefold level that lies clear of the other bands, so no split-off energy is given."]}, "run_times": {"this_property": ["r²SCAN single point, 2 runs (15 atoms): 8 s (25 k-points) and 16 s (100 k-points) on 4 vCPUs (Intel Xeon).", "r²SCAN single point with band energies, 2 runs (15 atoms, 25 k-points): 7 s (bands at 6 k-points) and 15 s (bands at 39 k-points) on 4 vCPUs (Intel Xeon).", "r²SCAN+SOC single point with band energies (15 atoms, 25 k-points, with a search for the band edges over many further k-points): 16 s on 16 vCPUs (Intel Xeon).", "Together these used 7.3 vCPU-minutes."]}}